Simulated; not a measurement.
{"formula": "Ba2MnP2", "space_group": "Ibam", "property": "Bader charges", "method": {"name": "r²SCAN+rVV10, with Bader's analysis of the density", "program": "our DFT code", "known_error": "In our tests on over 100 crystals, our DFT code's and VASP's mean charges of an element differed by 0.01 e in the median, and by about 0.3 e at most, in perchlorates, where our DFT code's match a calculation with all the electrons."}, "notes": ["A Bader charge is not an oxidation state: in a salt it's usually smaller, and in an alloy it also counts how the atoms share the space.", "Our own script averages the atoms' charges, and gives any maximum of the density on a bond between two like atoms of a non-metal or metalloid to those atoms.", "The remaining notes are on the crystal's structure and ground state.", "Without a U, the gap in r²SCAN+rVV10 of a compound with moments on an open d shell can be several times too narrow.", "r²SCAN+rVV10 can choose the wrong magnetic order, or give one to a crystal that really has none."], "structure": {"cell": {"a": 6.87, "b": 13.13, "c": 6.275}, "sites": [["Ba", "8j", 0.1806, 0.357, 0], ["Mn", "4a", 0, 0, 0.25], ["P", "8j", 0.1981, 0.1041, 0]], "relaxed_in": "r²SCAN+rVV10", "starting_structure": "a calculated one from the Alexandria database"}, "values": {"mean_charges_e": {"Ba": 1.3, "Mn": 0.81, "P": -1.7}, "mean_basin_volumes_Å3": {"Ba": 28.9, "Mn": 13.1, "P": 35.3}}, "ground_state": {"method": "r²SCAN+rVV10", "program": "our DFT code", "energy_above_hull_meV_per_atom": 2, "magnetic_order": "antiferromagnetic"}, "run_times": {"this_property": ["Our DFT code, r²SCAN+rVV10 single point with Bader charges (20 atoms, 100 k-points, spin-polarised): 44 s on 16 vCPUs (AMD EPYC)."]}}